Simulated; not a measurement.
{"formula": "KScVCl6", "space_group": "P-31c", "property": "refractive index and optical absorption", "method": {"name": "r²SCAN+U+rVV10 by independent particles, moved to HSE06's gap, without excitons, local fields, phonons or spin–orbit coupling", "program": "dft", "known_error": "We have no test on magnets, and in our tests on 54 other crystals with direct gaps over 1.2 eV, it missed the refractive index measured below the gap by 3% on average."}, "notes": ["In a magnet one shift for all transitions is crude, and those within an ion's own shell, which colour many such crystals, are missing.", "The onsets share the error of HSE06's gap. In our tests on 44 magnetic insulators of 3d metals, HSE06 missed the measured gap, mostly an edge of absorption, by 0.7 eV on average, and was usually too wide.", "The remaining notes are on the crystal's structure and ground state.", "In our tests on five chlorides and bromides, the gap in r²SCAN with a U was up to 1.5 eV too narrow.", "r²SCAN+U+rVV10 can choose the wrong magnetic order, or give one to a crystal that really has none."], "caution": "The crystal's structure or ground state is in some doubt; see the notes after the results.", "values": {"refractive_index_at_long_wavelengths": 1.72, "electronic_permittivity": 2.97, "refractive_index_at_589_nm": 1.76, "refractive_index_at_589_nm_by_polarisation": {"across c": 1.77, "along c": 1.73}, "birefringence_at_long_wavelengths": 0.033, "birefringence_at_589_nm": 0.044, "abbe_number": 27, "onset_of_direct_absorption_at_1_per_μm_eV": 3.41, "onset_above_band_gap_eV": 0.08, "onset_of_direct_absorption_at_10_per_μm_eV": 3.48, "direct_absorption_at_589_nm_per_μm": 0, "efficiency_of_an_ideal_solar_cell_0.5_μm_thick_by_direct_absorption_percent": 1.0}, "structure": {"cell": {"a": 6.425, "c": 13.624}, "sites": [["K", "2b", 0, 0, 0], ["Sc", "2c", "1/3", "2/3", 0.25], ["V", "2d", "2/3", "1/3", 0.25], ["Cl", "12i", -0.0003, 0.3653, 0.6455]], "relaxed_in": "r²SCAN+U+rVV10 (U = 1 eV on V)", "starting_structure": "a calculated one from the Alexandria database"}, "ground_state": {"method": "r²SCAN+U+rVV10", "program": "dft", "energy_above_hull_meV_per_atom": 6, "magnetic_order": "ferromagnetic", "kind_of_order_is_decided_in_this_method": false}, "notes_on_the_results": {"notes": ["Every transition is moved up by 1.14 eV, which makes the least direct gap 3.41 eV, as in HSE06. The band gap in HSE06 is 3.33 eV, and without a phonon or the flip of a spin nothing is absorbed between the two.", "The transition across r²SCAN+U+rVV10's least direct gap, at Γ, is weak: its Kane energy 2|p|²/m is 0.03 eV, as a mean over polarisations (0.04 across c and 0.00 along c). Several states lie at each end, and the Kane energy is summed over those at one end. The first transition at that point whose mean Kane energy is 1 eV or more lies 2.54 eV higher. But absorption is strong just above that gap, so the transition across the least direct gap doesn't describe the edge.", "The polarisations' onsets lie close together: their spread, from where one reaches 1 per μm to where all do, is 0.02 eV.", "Up to 10 eV, the mean ε₂, smoothed by 0.1 eV, has 5 peaks, of which the lowest in energy and the most prominent are 0.80 at 3.5 eV, 2.5 at 6.1 eV, 3.2 at 8.3 eV and 3.0 at 9.1 eV.", "The remaining notes are on the crystal's structure and ground state.", "The magnetic order is undecided, since the lowest states are too close to rank with confidence."]}, "run_times": {"this_property": ["HSE06 single point with band energies (18 atoms, 32 k-points, bands at 1 k-point, spin-polarised): 63 s on 16 vCPUs (Intel Xeon).", "r²SCAN+U+rVV10 single point with independent-particle optics (18 atoms, 108 k-points, 186 bands, k·p interpolation between the k-points, spin-polarised): 38 s on 16 vCPUs (AMD EPYC).", "r²SCAN+U+rVV10 single point with independent-particle optics (18 atoms, 108 k-points, 1 k-point for the optics, 53 empty bands, spin-polarised): 32 s on 16 vCPUs (AMD EPYC).", "Together these used 35 vCPU-minutes."]}}